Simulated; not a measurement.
{"formula": "BaPtAuSn2", "space_group": "P4/nmm", "property": "surface energy and work function", "of": {"face": "(1 0 0)", "termination": "BaPtAuSn2, with BaPtAuSn2 at 2.41 Å beneath it as cut"}, "method": {"name": "r²SCAN on a slab", "program": "dft", "known_error": "In our r²SCAN tests, work functions were 0.2 eV too low on average and up to 0.7 (37 faces of 16 crystals), and five elements' mean surface energies within 21% of measurement; compounds' are untested."}, "notes": ["The surface stress is rough: in our test on one face of a metal, it went from 0.8 to 1.9 N/m with the mesh and the thickness.", "The cut breaks 11.5 Ba–Sn (3.62 to 3.65 Å), 7.7 Ba–Pt (3.72 Å), 3.8 Au–Au (3.41 Å), 3.8 Au–Sn (2.82 Å), 3.8 Ba–Au (3.60 Å) and 3.8 Pt–Sn (2.72 Å) bonds per nm², for the two new faces together.", "The slab is bare and stoichiometric. A learned potential (PET-OMat) chose its cut and starting positions, from which r²SCAN relaxed it. A reconstruction may have been missed, and no other thickness was tried.", "The values leave out spin–orbit coupling."], "values": {"surface_energy_J_per_m2": 0.76, "work_function_eV": 3.74, "tensile_surface_stress_averaged_over_directions_N_per_m": 1.5, "outer_atoms_move_out_from_slab_middle_A": {"Ba": 0.01, "Pt": -0.24, "Au": -0.17, "Sn": {"least": 0.05, "greatest": 0.31}}}, "structure": {"origin_choice": 2, "cell": {"a": 4.823, "c": 10.806}, "sites": [["Ba", "2c", 0.25, 0.25, 0.2468], ["Pt", "2c", 0.25, 0.25, 0.6168], ["Au", "2a", 0.75, 0.25, 0], ["Sn", "2b", 0.75, 0.25, 0.5], ["Sn", "2c", 0.25, 0.25, 0.8653]], "relaxed_in": "r²SCAN", "starting_structure": "a calculated one from the Open Quantum Materials Database", "slab": {"atoms": 30, "thickness_A": 14.5, "surface_cell": {"a": 4.82, "b": 10.81, "gamma": 90.0}}}, "ground_state": {"method": "r²SCAN", "program": "dft", "energy_above_hull_meV_per_atom": 0, "magnetic_order": "none"}, "run_times": {"this_property": ["The learned potential PET-OMat, first guess at the structure, which DFT may not use (10 atoms): 7 s on 4 vCPUs (Intel Xeon).", "The learned potential PET-OMat, screening and relaxations of candidate slabs, 4 runs (at most 112 atoms): from 31 s (1 face) to 6.1 min (13 faces) on 16 vCPUs, summing to 8.3 min.", "r²SCAN relaxation in a fixed cell, 6 runs (cell with vacuum): from 16 s (10 atoms, 64 k-points, 4 steps) to 2.6 min (30 atoms, 32 k-points, 9 steps) on 16 vCPUs (Intel Xeon), summing to 8.7 min.", "r²SCAN single point, 9 runs: from 27 s (10 atoms, 864 k-points) to 2.4 min (30 atoms, 60 k-points, cell with vacuum) on 16 vCPUs (Intel Xeon), summing to 9.3 min.", "r²SCAN single point (10 atoms, 144 k-points, cell with vacuum): 58 s on 4 vCPUs (Intel Xeon).", "Together these used 7.1 vCPU-hours.", "These runs were for 6 cuts of its faces together."]}}